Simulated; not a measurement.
{"material": "amorphous Mg₀.₈Hf₀.₂O₁.₂ on 4H-SiC", "family": "amorphous insulators on GaN and silicon carbide", "design": {"channel": "4H-SiC", "host": "Mg", "guest": "Hf", "share": 0.2, "nitrogen": 0}, "what": "one cell of amorphous Mg₀.₈Hf₀.₂O₁.₂", "formula": "Hf11Mg44O66", "method": "Quenched from the melt with the learned potential PET-MAD, which also gave the vibrations, and relaxed with its cell in r²SCAN (our DFT code). The gap with vibrations is from one snapshot, so its difference from the gap at rest is noisy. A gap is at Γ. It passes over one filled level for every 20 anions, and up to as many empty ones that are spread over fewer than ten atoms. The optical permittivity is from r²SCAN in VASP.", "check_against_measurements": {"summary": "Barriers for holes were compared with 18 photoemission values from three groups, mostly of simple oxides on GaN. A change of insulator within one group's values was 0.63 eV off, against 1.03 eV for predicting no change, but among the metal oxides alone it was hardly better than predicting no change. Barriers for electrons failed the same check (1.6 eV off, no better than no change), and oxynitrides, the interface's own dipole and the other properties are unchecked.", "properties": {"barrier for holes": {"bar": "missed, with an error in a change of 0.63 eV, where 0.5 was allowed and predicting no change gives 1.03", "least_change_taken_as_resolved": "0.65 eV"}}, "failed": {"barrier for electrons": "an error in a change of 1.63 eV, against a bar of 0.50 and 1.60 for predicting no change"}}, "known_limit": "Against 12 measured cases on GaN and SiC, ten of this method's conduction edges were within about 0.8 eV, as often high as low. MgO's was about 3 eV too low, and that of an oxide of Al and Ti 1.5 eV too high. So a change in the barrier for electrons between insulators was no better than predicting none.", "caveats": ["By our own rule, a cell is partly crystallised if its cations' strongest Bragg peak is over half a perfect crystal's. Glassy ones have 0.15 to 0.4 of it, and some lie between.", "The hybrid's gaps of these glasses can miss those of real films by about 2 eV either way. Silica's is 9.9 eV against a measured 8.9 (Afanas'ev and Stesmans, 2000), and MgO's barriers on GaN are 2.3 eV for holes and 0.1 for electrons, against a measured 1.2 and 2.8 (Supardan and colleagues, 2019)."], "quench_ps": 14.4, "partly_crystallised": false, "density_g_cm3": 4.727, "optical_permittivity_zz": 3.208, "gap_ev": {"r2scan": 4.024, "hse06": 4.984, "dielectric_dependent_pbe0": 6.305, "dielectric_dependent_pbe0_with_vibrations": 5.997}, "cations": {"Hf": {"anions_around": 6.0, "median_bond_angstrom": 2.085}, "Mg": {"anions_around": 4.636, "median_bond_angstrom": 2.03}}, "largest_force_left_ev_angstrom": 0.013, "structure_from_learned_potential": {"lattice_angstrom": [[11.294, 0.0, 0.0], [0.0, 11.294, 0.0], [0.0, 0.0, 11.294]], "sites_fractional": [["Hf", 0.2328, 0.5668, 0.5467], ["Mg", 0.5956, 0.3105, 0.1032], ["O", 0.4584, 0.262, 0.0175], ["Hf", 0.7381, 0.4535, 0.5499], ["O", 0.5651, 0.9501, 0.8323], ["O", 0.6467, 0.2316, 0.2456], ["O", 0.1099, 0.2664, 0.3814], ["Mg", 0.3164, 0.1765, 0.0721], ["Mg", 0.6565, 0.7032, 0.4949], ["O", 0.8592, 0.9926, 0.2068], ["Mg", 0.0528, 0.3652, 0.5163], ["O", 0.0061, 0.8298, 0.5121], ["Hf", 0.6477, 0.8667, 0.9828], ["O", 0.3574, 0.1979, 0.699], ["O", 0.2611, 0.8685, 0.4422], ["O", 0.2109, 0.7146, 0.6557], ["Mg", 0.1639, 0.4758, 0.9865], ["Mg", 0.073, 0.3264, 0.2229], ["O", 0.9164, 0.2468, 0.2082], ["Mg", 0.2812, 0.0151, 0.3318], ["O", 0.886, 0.5268, 0.2049], ["O", 0.1169, 0.1065, 0.8399], ["O", 0.5971, 0.3812, 0.6475], ["O", 0.7747, 0.5196, 0.9192], ["Mg", 0.5964, 0.8067, 0.7252], ["Mg", 0.1455, 0.8847, 0.6281], ["O", 0.1368, 0.4759, 0.1609], ["O", 0.3902, 0.3874, 0.3144], ["Hf", 0.5336, 0.5027, 0.2885], ["O", 0.6002, 0.0221, 0.071], ["O", 0.5878, 0.4832, 0.1274], ["Hf", 0.9893, 0.4704, 0.7631], ["Mg", 0.786, 0.321, 0.314], ["Mg", 0.8028, 0.6502, 0.303], ["O", 0.368, 0.1327, 0.4378], ["Mg", 0.9521, 0.6692, 0.5618], ["O", 0.0515, 0.5268, 0.5866], ["O", 0.2454, 0.7837, 0.9312], ["Mg", 0.0504, 0.1552, 0.6933], ["Mg", 0.0978, 0.2456, 0.9416], ["O", 0.7426, 0.8956, 0.6547], ["O", 0.3713, 0.09, 0.2076], ["O", 0.9575, 0.7632, 0.2735], ["Mg", 0.4377, 0.9604, 0.1166], ["O", 0.9179, 0.6409, 0.7346], ["Mg", 0.7093, 0.0373, 0.7677], ["O", 0.614, 0.6561, 0.3307], ["Mg", 0.3735, 0.8035, 0.6017], ["O", 0.3867, 0.6487, 0.4883], ["O", 0.7218, 0.7845, 0.1279], ["O", 0.6564, 0.723, 0.876], ["O", 0.1171, 0.5744, 0.8417], ["Mg", 0.3554, 0.6998, 0.0749], ["Mg", 0.5288, 0.2197, 0.6602], ["O", 0.333, 0.5069, 0.7088], ["Hf", 0.2856, 0.6493, 0.8168], ["O", 0.2389, 0.3908, 0.5361], ["O", 0.1783, 0.6105, 0.3753], ["O", 0.0691, 0.3231, 0.6957], ["Mg", 0.2838, 0.084, 0.8141], ["Hf", 0.3431, 0.742, 0.3361], ["Mg", 0.3962, 0.883, 0.8682], ["Mg", 0.044, 0.6104, 0.234], ["O", 0.1275, 0.0656, 0.5728], ["Mg", 0.8131, 0.1759, 0.5707], ["Mg", 0.8881, 0.9065, 0.363], ["O", 0.6583, 0.424, 0.3948], ["O", 0.3083, 0.9443, 0.7007], ["Mg", 0.021, 0.7276, 0.8429], ["O", 0.3939, 0.6092, 0.2229], ["O", 0.9875, 0.7067, 0.0182], ["O", 0.2151, 0.7701, 0.202], ["O", 0.0955, 0.0062, 0.2987], ["O", 0.4462, 0.8545, 0.2605], ["O", 0.9459, 0.1538, 0.9902], ["O", 0.6233, 0.1937, 0.8066], ["O", 0.6485, 0.1207, 0.5804], ["O", 0.652, 0.6119, 0.643], ["O", 0.3268, 0.5588, 0.9726], ["Mg", 0.042, 0.1079, 0.43], ["Mg", 0.1315, 0.8084, 0.0575], ["O", 0.3641, 0.04, 0.9581], ["Mg", 0.6184, 0.8271, 0.2701], ["Mg", 0.8775, 0.3002, 0.0434], ["Mg", 0.8918, 0.8311, 0.117], ["O", 0.613, 0.0089, 0.3343], ["O", 0.4346, 0.73, 0.7572], ["Mg", 0.5278, 0.1167, 0.9352], ["Mg", 0.3998, 0.4015, 0.9375], ["O", 0.7997, 0.9465, 0.9149], ["O", 0.8595, 0.3238, 0.4877], ["O", 0.8218, 0.4073, 0.7162], ["O", 0.5382, 0.8435, 0.551], ["O", 0.7429, 0.8282, 0.4054], ["Mg", 0.6232, 0.5819, 0.9851], ["O", 0.0181, 0.8836, 0.7626], ["Mg", 0.8998, 0.5537, 0.0329], ["Mg", 0.1044, 0.8249, 0.3585], ["Hf", 0.6862, 0.3622, 0.8348], ["Mg", 0.2696, 0.4991, 0.2615], ["O", 0.8168, 0.599, 0.4768], ["O", 0.5463, 0.4689, 0.8654], ["Mg", 0.5001, 0.1462, 0.3156], ["O", 0.1445, 0.2048, 0.1119], ["Mg", 0.3044, 0.0757, 0.5835], ["O", 0.0287, 0.9435, 0.0416], ["Mg", 0.7058, 0.0746, 0.1994], ["Hf", 0.0053, 0.0859, 0.1549], ["Mg", 0.5071, 0.532, 0.7004], ["Hf", 0.9617, 0.0093, 0.8816], ["O", 0.475, 0.8124, 0.0204], ["O", 0.8752, 0.0444, 0.4753], ["O", 0.8863, 0.0966, 0.7221], ["O", 0.9931, 0.4032, 0.9486], ["O", 0.7217, 0.2957, 0.9922], ["Hf", 0.6588, 0.9618, 0.4998], ["Mg", 0.9082, 0.934, 0.621], ["O", 0.2403, 0.3364, 0.9], ["Mg", 0.7587, 0.6276, 0.7828], ["Mg", 0.2575, 0.3429, 0.7145], ["Mg", 0.2887, 0.2843, 0.4126]]}, "structure_after_r2scan": {"lattice_angstrom": [[11.272, -0.089, 0.018], [-0.089, 11.354, 0.292], [0.018, 0.292, 11.23]], "sites_fractional": [["Hf", 0.2308, 0.5698, 0.5499], ["Mg", 0.5935, 0.3162, 0.1032], ["O", 0.46, 0.2615, 0.0165], ["Hf", 0.7395, 0.4532, 0.5466], ["O", 0.5665, 0.9496, 0.8319], ["O", 0.6491, 0.2374, 0.2459], ["O", 0.1091, 0.2697, 0.3852], ["Mg", 0.315, 0.1742, 0.0666], ["Mg", 0.6527, 0.7053, 0.4959], ["O", 0.8569, 0.9889, 0.206], ["Mg", 0.0506, 0.3702, 0.5159], ["O", 0.0056, 0.8329, 0.5101], ["Hf", 0.6476, 0.864, 0.9861], ["O", 0.3561, 0.199, 0.6956], ["O", 0.2628, 0.8676, 0.4411], ["O", 0.21, 0.7156, 0.6556], ["Mg", 0.1629, 0.4707, 0.9893], ["Mg", 0.0745, 0.3189, 0.2201], ["O", 0.9164, 0.2405, 0.2048], ["Mg", 0.2772, 0.0194, 0.3332], ["O", 0.8753, 0.5158, 0.214], ["O", 0.1197, 0.1061, 0.839], ["O", 0.5943, 0.3822, 0.6454], ["O", 0.7758, 0.5172, 0.9165], ["Mg", 0.5958, 0.8101, 0.7278], ["Mg", 0.1464, 0.8838, 0.6262], ["O", 0.1314, 0.4769, 0.1649], ["O", 0.388, 0.3916, 0.3168], ["Hf", 0.5317, 0.5055, 0.2879], ["O", 0.6046, 0.0169, 0.0736], ["O", 0.5865, 0.4862, 0.127], ["Hf", 0.9875, 0.4705, 0.7645], ["Mg", 0.7911, 0.3397, 0.3026], ["Mg", 0.795, 0.651, 0.2985], ["O", 0.3657, 0.1358, 0.4348], ["Mg", 0.9497, 0.6713, 0.5589], ["O", 0.0486, 0.5288, 0.587], ["O", 0.2449, 0.7781, 0.9302], ["Mg", 0.0541, 0.1572, 0.6896], ["Mg", 0.0958, 0.2439, 0.9354], ["O", 0.7457, 0.8939, 0.659], ["O", 0.3725, 0.0867, 0.2048], ["O", 0.9578, 0.7574, 0.2747], ["Mg", 0.4365, 0.9587, 0.1165], ["O", 0.92, 0.642, 0.7333], ["Mg", 0.7092, 0.0382, 0.7643], ["O", 0.6095, 0.6579, 0.3336], ["Mg", 0.3743, 0.806, 0.5997], ["O", 0.3869, 0.6509, 0.4928], ["O", 0.7251, 0.7789, 0.1334], ["O", 0.6593, 0.7244, 0.8788], ["O", 0.116, 0.5724, 0.8442], ["Mg", 0.3533, 0.6971, 0.072], ["Mg", 0.5305, 0.2188, 0.6582], ["O", 0.3306, 0.5075, 0.7125], ["Hf", 0.286, 0.648, 0.8175], ["O", 0.2368, 0.3953, 0.5372], ["O", 0.175, 0.613, 0.3759], ["O", 0.0687, 0.3244, 0.7022], ["Mg", 0.2847, 0.08, 0.8134], ["Hf", 0.3475, 0.746, 0.3351], ["Mg", 0.3983, 0.8818, 0.8673], ["Mg", 0.0344, 0.6027, 0.2403], ["O", 0.1271, 0.0655, 0.5718], ["Mg", 0.8148, 0.1761, 0.5658], ["Mg", 0.8941, 0.9038, 0.3657], ["O", 0.6582, 0.4259, 0.3929], ["O", 0.3096, 0.9438, 0.7013], ["Mg", 0.0231, 0.7238, 0.8437], ["O", 0.3908, 0.6134, 0.2253], ["O", 0.987, 0.7018, 0.0225], ["O", 0.2209, 0.7819, 0.2015], ["O", 0.0914, 0.0059, 0.3016], ["O", 0.4555, 0.8575, 0.2632], ["O", 0.9443, 0.1493, 0.9842], ["O", 0.6256, 0.194, 0.8059], ["O", 0.6505, 0.1186, 0.5835], ["O", 0.6537, 0.61, 0.6445], ["O", 0.3275, 0.5547, 0.9764], ["Mg", 0.0396, 0.1089, 0.4281], ["Mg", 0.1321, 0.8063, 0.0561], ["O", 0.3667, 0.0382, 0.9577], ["Mg", 0.6248, 0.8345, 0.2714], ["Mg", 0.8756, 0.2902, 0.0371], ["Mg", 0.893, 0.8298, 0.1173], ["O", 0.615, 0.0145, 0.3354], ["O", 0.4352, 0.732, 0.7595], ["Mg", 0.5321, 0.1187, 0.9398], ["Mg", 0.3985, 0.4021, 0.9369], ["O", 0.8008, 0.9445, 0.917], ["O", 0.8625, 0.3292, 0.4863], ["O", 0.8225, 0.4047, 0.7156], ["O", 0.5408, 0.8457, 0.552], ["O", 0.7439, 0.8311, 0.4072], ["Mg", 0.622, 0.5776, 0.9782], ["O", 0.0205, 0.8834, 0.7646], ["Mg", 0.8963, 0.5475, 0.0371], ["Mg", 0.1073, 0.8199, 0.3554], ["Hf", 0.6833, 0.3628, 0.8318], ["Mg", 0.2648, 0.5025, 0.2664], ["O", 0.8163, 0.6011, 0.4743], ["O", 0.5453, 0.4689, 0.8624], ["Mg", 0.4994, 0.1457, 0.3126], ["O", 0.1438, 0.2028, 0.1101], ["Mg", 0.3047, 0.0776, 0.5839], ["O", 0.0302, 0.9405, 0.0436], ["Mg", 0.7093, 0.0829, 0.1989], ["Hf", 0.004, 0.0809, 0.1517], ["Mg", 0.5051, 0.5307, 0.695], ["Hf", 0.9627, 0.0063, 0.8797], ["O", 0.4737, 0.8124, 0.0227], ["O", 0.872, 0.0441, 0.4735], ["O", 0.89, 0.0953, 0.7181], ["O", 0.9925, 0.3992, 0.9513], ["O", 0.7177, 0.292, 0.992], ["Hf", 0.6655, 0.9643, 0.4995], ["Mg", 0.9109, 0.934, 0.6231], ["O", 0.241, 0.3353, 0.9021], ["Mg", 0.7598, 0.6348, 0.7811], ["Mg", 0.2576, 0.3426, 0.7168], ["Mg", 0.2878, 0.2878, 0.4198]]}, "run_times": ["r²SCAN and HSE06 on the channel's crystal in our DFT code (8 atoms): 8 s on 16 vCPUs (Intel Xeon).", "melt, quench and vibrations of the glass with PET-MAD, 6 runs (121 atoms): 2,111 to 2,794 s each on 4 vCPUs (AMD EPYC).", "r²SCAN relaxation of the glass in our DFT code, 6 runs (121 atoms): 128 to 686 s each on 16 vCPUs (AMD EPYC, Intel Xeon).", "levels of the glass in our DFT code, once with HSE06 and twice with dielectric-dependent PBE0, 6 runs (121 atoms): 360 to 688 s each on 16 vCPUs (AMD EPYC, Intel Xeon).", "melt and quench of the insulator on the channel with PET-MAD, 10 runs (290 atoms): 724 to 1,868 s each on 16 vCPUs (AMD EPYC, Intel Xeon).", "r²SCAN relaxation of the stack in our DFT code, 10 runs (386 atoms): 193 to 521 s each on 16 vCPUs (AMD EPYC, Intel Xeon)."]}